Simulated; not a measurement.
{"film": "amorphous In–Si oxide (In:Si = 5:1)", "defect": "one H in an oxygen vacancy", "series": "Single H atoms in oxygen vacancies in amorphous In–Si oxide (In:Si = 5:1), from site to site", "method": "Plane-wave PAW DFT in our DFT code, at the one k-point (¼, ¼, ¼) and at the film's own fixed lattice. r²SCAN found the structures, with the middle of a smooth cutoff at 330 eV in the searches and then at 540 eV. HSE06, DD-PBE0 and HISS are single points at those structures, at 510 eV. DD-PBE0 has 1/ε∞ = 0.274 of exact exchange, by the film's calculated ε∞, and HISS is a double range-separated hybrid. An even number of electrons was relaxed without spin, and then tested for a lower magnetic state in r²SCAN, but in the hybrids only at saddles with a narrow gap. \"HSE06, relaxed\" is no single point, but has each structure converged again in HSE06. At each charge DFT relaxed starting structures about the site, and for a full shell that stayed there a learned potential proposed more. The lowest form at the site was taken, which needn't be the lowest in the cell. Where hops were searched, it then settled, step by step, into any lower minimum that it reaches with its electrons kept, either over less than 0.2 eV or, if that minimum is no hop away, by a way no higher than its lowest hop. Values are for the settled form unless they say otherwise. Only forms with the H on metal were searched, and a hydroxyl beside trapped electrons may lie lower, as one did by 1.1 eV in r²SCAN in a cell of amorphous SnO₂. Further electrons count as the defect's if a metal within 4.2 Å of the H has a good share of them, so their trap may be a new bond beside it. Some starts at −1 moved metals, an O or the H by 1 to 3 Å to make room for one, and how fast such a form arises is unknown. The learned potential followed up only the first round of those starts, and only where that gave a new or lower form. A formation energy has the Fermi level at the conduction edge, counts O from ½O₂ and H from ½H₂ at rest, and has Kumagai and Oba's correction for a charge's images. A level (q/q′) is the Fermi level at which those charges tie. Levels are counted from the same method's conduction edge in the perfect cell, with its atoms at rest, so a negative one is in the gap and a positive one in the band. That edge is at Γ, from a 2×2×2 mesh. Electrons that spread over more than a quarter of the atoms are the band's, and give no value. Atoms' shares and charges, lengths and harmonic wavenumbers are r²SCAN's. A free energy adds the ideal gas and three modes for each atom that comes or goes, and no other change in the film's vibrations or edges. To see whether the glass itself had relaxed, each full shell's form was undone, with any missing O put back in the best of up to 25 holes. A form one hop away wasn't, and may include such a gain. It's the end of one of the lowest few hops, and others may end lower. A metal counts as bonded to O and to H within 2.65 and 2.45 Å for In and 2.15 and 1.95 Å for Si. A bond to O is broken or made if it passes that by 0.15 Å on both sides. Coordinates are in Å from the O, the vacant site, the H or the middle of two H.", "film's_making": "The film is modelled by 6 cubic and periodic cells of 155 atoms, with no surface and no hydrogen of their own. They're fully oxidised (In at +3, Si at +4), so no cation dopes them, and they have no carriers. A learned potential cooled each from a melt, at 30 K/ps from 1,900 to 700 K, at no pressure. Its cations began mixed at random, and cells so small can't show whether they would separate. r²SCAN relaxed the cells to zero pressure, though a cube keeps a shear stress, mostly of 1 to 2 GPa, and aged them: it put a vacancy (neutral, and +2) or a proton at each O, or a hydride beside each metal atom, relaxed, undid that and relaxed again, and kept forms that were over 0.04 eV lower with no O–O or metal–metal bond. A wider search can still find lower ones. A sputtered or ALD film isn't made so, and its structure may differ.", "known_errors": "A random sample of defects was repeated, across some tens of amorphous oxides of In or Sn with various other cations. At the same structures, 34 r²SCAN levels differed in VASP by 0.03 eV, and 70 formation energies by 0.05 (root mean squares; 2 and 4% of the gap). From each method's conduction edge, 136 levels lay on average 0.53 eV higher in r²SCAN than in the RPA with G₀W₀'s edge, and 0.38 higher in HSE06 (20 and 14% of G₀W₀'s gap). DD-PBE0's and HISS's differed from the RPA's by 2 and 4% of it (root mean squares), though their gaps are 19 and 23% wider. None of those was a one-electron level, or that of a hydroxyl's own search. The following tests are of the same methods in amorphous In–Ga–Zn oxides, and not in this film. At 34 sites r²SCAN's search was repeated with twice the effort and another seed. Of their 60 forms, 49 kept their energy within 0.05 eV. Seven came out lower, by up to 0.4 eV (about 30% of r²SCAN's gap), and four higher, by up to 0.75. Forms in five compositions were relaxed again in cells eight times as large, in r²SCAN at the lower cutoff and with no new search. Some bare vacancies then gave their electrons to the band, and fell by 0.4 to 1.5 eV (30% of r²SCAN's gap or more), so the small cell can hold forms that a film wouldn't. They were all three neutral ones whose filled level lay within 0.3 eV of the conduction edge, three of 13 from there to 0.7, and seven of nine at +1 within 0.6, but none of 13 deeper forms. With electrons kept at the defect, 39 levels moved by 0.05 eV (root mean square; 4% of that gap), and 81 formation energies by 0.06, but 20 others, in which more than five atoms move over 0.5 Å, by 0.18 (15%). Those tests were made before starts that rearrange the film were added at −1. With about twice the starts, that form's energy then stayed within 0.05 eV at 11 of 16 sites, fell at two, by up to 0.7 eV (about half of r²SCAN's gap), and rose at three, by up to 0.5. In cells eight times as large, 20 forms with two electrons trapped beside one H were relaxed again too. Five of the nine whose filled level lay over r²SCAN's conduction edge or within 0.3 eV of it gave them to the band, but none of 11 deeper ones. With their electrons kept, their levels moved by 0.05 eV (root mean square; 3% of r²SCAN's gap).", "lab_check": "Nothing that this method gives for defects in this film has been checked against measurements. Against six measured amorphous oxides with Sn or Mg, HSE06's gaps were on average 31% too narrow, and HISS's and DD-PBE0's 12 and 15% off (root mean squares). What follows is of the same method in oxides of In, Ga and Zn alone. We found no measured thermodynamic level or formation energy of this defect in an amorphous film, so those and their trends with composition are unchecked. In crystalline ZnO, r²SCAN makes H on an O site a shallow donor, as is observed. Five of hydrogen's harmonic wavenumbers in crystalline ZnO and In₂O₃ were 5.3% from measured ones in r²SCAN (root mean square, with the stretches' anharmonicity taken out), which just misses our bar of 5%. This defect's two were 8% low and 5% high. HSE06's gap of amorphous InGaZnO₄ is 21% under measured ones, and DD-PBE0's and HISS's are 8 to 9% over.", "cell": {"atoms": "In50 Si10 O95", "side_Å": 12.83, "film's_density_g/cm³": 6.14}, "site": "cell 3, site 75 (In4), an O that was chosen at random, apart from its cell's others", "that_O_in_the_perfect_film": {"its_metals_(and_how_many_O_each_has)": "In at 2.12 Å (5 O), In at 2.20 Å (5 O), In at 2.21 Å (6 O), In at 2.23 Å (5 O)", "Bader_charge_e": -1.29, "electron's_potential_energy_over_the_mean_at_O_eV": -0.1, "atoms_within_3.5_Å_xyz": "O 0.00 0.00 0.00; In -0.93 1.79 -0.65; In -1.74 -1.34 -0.14; In 2.02 0.44 -0.78; In 0.66 -0.72 2.01; O 2.48 -0.22 1.13; O -1.40 -1.33 2.01; O -2.75 0.50 -0.49; O 1.29 2.52 -0.49; O -1.22 -1.45 -2.23; O 1.35 0.42 -2.80; O 2.29 -1.75 -1.52; In 0.73 -1.57 -2.87; O -0.23 2.41 2.37"}, "cell's_gap_eV": {"r²SCAN": 1.38, "HSE06": 2.37, "DD-PBE0": 3.3, "HISS": 3.31, "HSE06, relaxed": 2.46}, "calculated_static_permittivity_in_the_correction": 13.7, "charges": [{"charge": "+1", "starting_structures": "28", "hydrogen_is": "H on metal", "hydrogen": [{"nearest_O_Å": 2.649, "its_metals": "In at 1.84 Å (4 O), In at 2.23 Å (5 O)", "Bader_charge_e": -0.46}], "from_the_chosen_site_Å": 0.34, "film's_change": {"furthest_move": "O by 0.57 Å", "move_over_0.5_Å": "1 O", "bonds_broken": "1 In–O", "bonds_made": "1 In–O"}, "atoms_within_3.5_Å_xyz": "H 0.00 0.00 0.00; In -0.93 1.48 -0.56; In 2.10 0.24 -0.72; In -1.93 -1.71 -0.04; In 0.77 -1.08 2.28; O 1.34 2.25 -0.38; O -1.25 -1.39 1.94; O 2.39 -0.47 1.19; O -2.75 0.19 -0.36; O -1.11 -1.63 -2.00; O 1.42 0.10 -2.67; O -0.16 2.08 2.51; O -0.90 2.09 -2.49; O 2.36 -2.05 -1.36; In 0.81 -1.89 -2.73", "H's_wavenumbers_cm⁻¹": [1341, 895, 590], "formation_energy_eV": {"r²SCAN": 3.16, "HSE06": 3.08, "DD-PBE0": 3.49, "HISS": 3.66, "HSE06, relaxed": 3.1}, "of_which_the_images'_correction_in_r²SCAN_eV": 0.07, "a_lower_form_one_hop_away": {"hop": "from H on metal to a hydroxyl", "barrier_in_r²SCAN_eV": 0.58, "formation_energy_eV": {"r²SCAN": 2.71, "HSE06": 2.48, "DD-PBE0": 2.9, "HISS": 3.11, "HSE06, relaxed": 2.53}}, "to_add_for_a_free_energy_eV": {"for its O, against 0.2 bar of O₂": {"100 °C": -0.39}, "for its H, against 0.05 bar of H₂": {"100 °C": 0.29, "250 °C": 0.41}, "note": "Those two gases can't be in equilibrium together. In H₂, water sets a far lower potential for O, which wasn't calculated."}}, {"charge": "0", "starting_structures": "7, of which 6 gave electrons to the conduction band", "hydrogen_is": "H on metal", "hydrogen": [{"nearest_O_Å": 2.66, "its_metals": "In at 1.80 Å (4 O), In at 2.27 Å (5 O)", "Bader_charge_e": -0.42}], "trapped_electrons": {"of_the_highest_filled_level": "In with 4 O has 20% (and gains 0.43 e), In with 4 O has 8% (and gains 0.18 e)", "closest_of_those_metals": "In–In at 3.00 Å, against 3.28 in the perfect film"}, "from_the_chosen_site_Å": 0.37, "film's_change": {"furthest_move": "In by 1.35 Å", "move_over_0.5_Å": "2 In and 1 O", "bonds_broken": "4 In–O", "bonds_made": "4 In–O"}, "trapped_electrons'_Kohn–Sham_level_eV": {"r²SCAN": -0.03, "HSE06": -0.47, "DD-PBE0": -1.28, "HISS": -0.92, "HSE06, relaxed": -0.61}, "formation_energy_eV": {"r²SCAN": 4.78, "HSE06": 4.57, "DD-PBE0": 4.62, "HISS": 4.9, "HSE06, relaxed": 4.54}}, {"charge": "−1", "starting_structures": "68, of which 38 gave electrons to the conduction band, 3 trapped their charge elsewhere in the film and 5 went to another place or bonding", "hydrogen_is": "H on metal", "hydrogen": [{"nearest_O_Å": 2.539, "its_metals": "In at 1.97 Å (4 O), In at 2.01 Å (4 O)", "Bader_charge_e": -0.5}], "trapped_electrons": {"of_the_highest_filled_level": "In with 3 O has 33% (and gains 0.95 e)"}, "from_the_chosen_site_Å": 1.11, "film's_change": {"furthest_move": "O by 0.83 Å", "move_over_0.5_Å": "5 O", "bonds_broken": "2 In–O", "bonds_made": "2 In–O"}, "atoms_within_3.5_Å_xyz": "H 0.00 0.00 0.00; In -1.94 -0.33 -0.18; In 0.48 0.27 1.93; O -1.63 -0.07 1.95; O 2.25 0.91 1.00; In 1.91 1.57 -0.90; O -1.48 -0.68 -2.25; O 2.17 -0.63 -1.63; In 0.47 -0.57 -2.80; O 0.95 -2.77 0.50; O 0.65 1.51 -2.59; In -0.93 3.12 -0.80", "H's_wavenumbers_cm⁻¹": [1132, 1044, 489], "trapped_electrons'_Kohn–Sham_level_eV": {"r²SCAN": 0.1, "HSE06": -0.34, "DD-PBE0": -1.14, "HISS": -0.74, "HSE06, relaxed": -0.46}, "formation_energy_eV": {"r²SCAN": 4.52, "HSE06": 4.14, "DD-PBE0": 3.8, "HISS": 4.24, "HSE06, relaxed": 4.07}, "of_which_the_images'_correction_in_r²SCAN_eV": 0.09, "to_add_for_a_free_energy_eV": {"for its O, against 0.2 bar of O₂": {"100 °C": -0.39}, "for its H, against 0.05 bar of H₂": {"100 °C": 0.28}, "note": "Those two gases can't be in equilibrium together. In H₂, water sets a far lower potential for O, which wasn't calculated."}}], "level_(+1/−1)_from_the_conduction_edge_eV": {"r²SCAN": 0.68, "HSE06": 0.53, "DD-PBE0": 0.15, "HISS": 0.29, "HSE06, relaxed": 0.49}, "that_level_with_the_lower_forms_one_hop_away_eV": {"r²SCAN": 0.9, "HSE06": 0.83, "DD-PBE0": 0.45, "HISS": 0.57, "HSE06, relaxed": 0.77}, "stable_charge_at_the_conduction_edge,_before_any_hop": {"r²SCAN": "+1", "HSE06": "+1", "DD-PBE0": "+1", "HISS": "+1", "HSE06, relaxed": "+1"}, "those_methods_agree_on_it": true, "formation_energy_of_this_site's_vacancy_with_no_H,_before_any_settling_elsewhere,_by_charge_eV": {"+2": {"r²SCAN": 3.37, "HSE06": 3.39, "DD-PBE0": 4.22, "HISS": 4.36, "HSE06, relaxed": 3.46}, "0": {"r²SCAN": 3.65, "HSE06": 3.37, "DD-PBE0": 3.45, "HISS": 3.84, "HSE06, relaxed": 3.35}}, "energy_of_filling_it_from_H₂,_for_each_H,_with_electrons_at_the_conduction_edge_eV": {"from charge 0 to +1": {"r²SCAN": -0.49, "HSE06": -0.29, "DD-PBE0": 0.05, "HISS": -0.18, "HSE06, relaxed": -0.26}, "from charge +2 to +1": {"r²SCAN": -0.21, "HSE06": -0.31, "DD-PBE0": -0.72, "HISS": -0.7, "HSE06, relaxed": -0.36}}, "notes": ["At charge 0, in r²SCAN and HSE06, the highest filled level lies over the conduction edge or within 0.6 eV of it, so in a larger cell the band may take its electrons.", "At charge −1, in r²SCAN, the highest filled level lies over the conduction edge or within 0.3 eV of it, so in a larger cell the band may take its electrons.", "At charge −1, a start in which the vacancy or its H went to another place or bonding lay 0.3 eV lower in the search."], "note_on_the_runs": "A run of rough relaxations has up to four, with the time of all and the steps of the longest.", "run_times": ["rough r²SCAN relaxations of a search, in our DFT code, 43 runs (155 atoms): 60 to 2,095 s each on 4 vCPUs (AMD EPYC, Intel Xeon).", "relaxations with a learned potential, and not DFT, 2 runs (155 atoms): 6 to 9 s each on one shared H100.", "r²SCAN relaxation and single point, in our DFT code, 5 runs (155 atoms): 154 to 488 s each on 8 vCPUs (AMD EPYC, Intel Xeon).", "single points in HSE06, DD-PBE0, HISS, with the search for lower states, in our DFT code, 4 runs (155 atoms): 51 to 92 s each on one H100.", "HSE06 relaxation and single point, in our DFT code, 4 runs (155 atoms): 25 to 43 s each on one H100.", "r²SCAN force constants by finite differences, in our DFT code, 3 runs (155 atoms): 234 to 499 s each on 8 vCPUs (Intel Xeon).", "the molecule O₂ in each method, in our DFT code (2 atoms): 195 s on 8 vCPUs (AMD EPYC).", "the molecule H₂ in each method, in our DFT code (2 atoms): 158 s on 8 vCPUs (AMD EPYC).", "single points in r²SCAN, HSE06, DD-PBE0, HISS, with the search for lower states, in our DFT code (155 atoms): 2,257 s on 32 vCPUs (AMD EPYC).", "single points in HSE06, with the search for lower states, in our DFT code (155 atoms): 869 s on 32 vCPUs (AMD EPYC)."]}